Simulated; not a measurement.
{"formula": "K3Nd2ErO6", "space_group": "C2/m", "property": "band gap", "method": {"name": "HSE06, without phonons or spin–orbit coupling", "program": "our DFT code", "known_error": "In our tests on crystals other than halides to which it gave 4 to 6 eV, HSE06 missed 14 measured band gaps by 0.4 eV on average, nearly always too narrow, and 28 edges of absorption by as much, either way."}, "notes": ["Real 4f levels can lie within the gap, and absorb light below it.", "Coordinates of k are in the reciprocal axes of the conventional cell.", "The remaining notes are on the crystal's structure and ground state.", "Nd and Er are calculated as trivalent, with their 4f electrons held in the core, so those moments and levels are left out. Their PAW files are pslibrary's, regenerated with an added f projector that was set by agreement with VASP."], "structure": {"cell": {"a": 6.153, "b": 10.66, "c": 6.552, "beta": 108.22}, "sites": [["K", "2a", 0, 0, 0], ["K", "4g", 0, 0.3361, 0], ["Nd", "4h", 0, 0.1668, 0.5], ["Er", "2d", 0, 0.5, 0.5], ["O", "4i", 0.2438, 0, 0.6895], ["O", "8j", 0.2229, 0.3404, 0.6902]], "relaxed_in": "r²SCAN", "starting_structure": "a calculated one from the Alexandria database"}, "values": {"band_gap_eV": 5.24, "gap_type": "indirect", "valence_top_at": "Γ", "conduction_bottom_at": "zone-boundary point k = (0, 1, 0)", "least_direct_gap_eV": 5.33, "least_direct_gap_at": "zone-boundary point k = (0.5, 0.5, −0.5)"}, "ground_state": {"method": "r²SCAN", "program": "our DFT code", "energy_above_hull_meV_per_atom": 9, "band_gap_eV": 4.21, "magnetic_order_without_4f_moments": "none"}, "run_times": {"this_property": ["Our DFT code, HSE06 single point with band energies (12 atoms, 3×3×3 k-mesh, bands at 8 k-points): 1.9 min on 16 vCPUs (Intel Xeon)."]}}